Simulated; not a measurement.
{"formula": "K2AsTe2", "space_group": "Pnma", "property": "effective masses", "method": {"name": "r²SCAN+rVV10 without spin–orbit coupling or phonons, as the bare bands' conductivity masses, averaged over each edge's carriers at 300 K", "program": "The DFT code and BoltzTraP2 26.3.1", "known_error": "In our tests against HSE06 with spin–orbit coupling, r²SCAN's mean masses were 8% off for the electrons of 12 semiconductors and 13% off for the holes of nine, which were mostly too light."}, "notes": ["A carrier's mass is the harmonic mean over directions.", "The distance to the next band is the least at one k-point, among the states within 0.1 eV of the edge.", "Spin–orbit coupling on its heavy atoms can change the masses markedly.", "Coordinates of k are in the reciprocal axes of the conventional cell.", "The remaining notes are on the crystal's structure and ground state.", "The gap in r²SCAN+rVV10 is typically 20 to 30% too narrow, by our tests."], "values": {"electron_mass_mₑ": 0.51, "electron_masses_by_direction_mₑ": {"along b": 0.22, "along a": 1.1, "along c": 2.3}, "electron_density_of_states_mass_mₑ": 1.1, "effective_density_of_conduction_states_at_300_K_per_cm3": 3.1e+19, "conduction_bottom_at": "zone-boundary point k = (0, 0, 0.5)", "distance_to_the_next_conduction_band_eV": 0.0, "hole_mass_mₑ": 0.69, "hole_masses_by_direction_mₑ": {"along b": 0.27, "along a": 2.9, "along c": 3.2}, "hole_density_of_states_mass_mₑ": 1.2, "effective_density_of_valence_states_at_300_K_per_cm3": 3.2e+19, "valence_top_at": "Γ", "distance_to_the_next_valence_band_eV": 0.0}, "structure": {"cell": {"a": 19.789, "b": 8.268, "c": 9.015}, "sites": [["K", "4c", 0.0431, 0.25, 0.0812], ["K", "4c", 0.1889, 0.25, 0.5008], ["K", "4c", 0.2153, 0.25, 0.8981], ["K", "4c", 0.4426, 0.25, 0.9249], ["As", "4c", 0.3483, 0.25, 0.312], ["As", "4c", 0.387, 0.25, 0.575], ["Te", "8d", 0.0807, 0.0043, 0.7399], ["Te", "8d", 0.1797, 0.5071, 0.1855]], "relaxed_in": "r²SCAN+rVV10", "starting_structure": "a measured one from the Crystallography Open Database"}, "ground_state": {"method": "r²SCAN+rVV10", "program": "dft", "energy_above_hull_meV_per_atom": 0, "magnetic_order": "none"}, "notes_on_the_results": {"notes": ["Two bands meet at the conduction bottom, to within 5 meV."]}, "run_times": {"this_property": ["r²SCAN+rVV10 single point with band energies, 7 runs (40 atoms, 8 k-points): from 21 s (bands at 1 k-point) to 10 min (bands at 320 k-points) on 16 vCPUs (Intel Xeon), summing to 26 min.", "BoltzTraP2, band interpolation and Boltzmann transport (40 atoms, 15 bands, 511 irreducible k-points): 10 s on 4 vCPUs (AMD EPYC).", "Together these used 7.0 vCPU-hours."]}}